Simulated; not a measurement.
{"formula": "Mn13Cr3O32", "space_group": "C2/m", "property": "electric field gradients and quadrupole couplings", "method": {"name": "r²SCAN+U (U = 1.7 eV on Mn and 1 eV on Cr)", "program": "dft", "known_error": "In our tests on 74 crystals, none a known magnet or with a U, 83 quadrupole couplings lay typically 10% from the measured ones, but small ones can be far off, and in four salts with nearly degenerate d orbitals Fe's Mössbauer splittings were mostly 1.6 to 3 times too large."}, "notes": ["The gradients are for atoms at rest. Vzz is the tensor's principal value of largest size. A coupling is the size of eQVzz/h, for the isotope's tabulated quadrupole moment Q (Stone, IAEA, INDC(NDS)-0833, 2021). A site's number counts its element's sites in the structure's order.", "The gradients are those of the magnetic state, whose order, uneven filling of the orbitals or slight distortion can give a site a gradient or an asymmetry that the structure's symmetry forbids. Where it makes a site's atoms differ, the largest is given. An NQR line leaves out the hyperfine field of that order, which would split it.", "The remaining notes are on the crystal's structure and ground state.", "In our tests on oxides, the gap in r²SCAN with a U missed measured ones by 0.5 eV on average, and was about as often too wide as too narrow.", "r²SCAN+U can choose the wrong magnetic order, or give one to a crystal that really has none."], "caution": "The crystal's structure or ground state is in some doubt; see the notes after the results.", "structure": {"cell": {"a": 11.456, "b": 11.434, "c": 9.902, "beta": 125.19}, "sites": [["Mn", "2a", 0, 0, 0], ["Mn", "4f", 0.25, 0.25, 0.5], ["Mn", "4i", 0.2494, 0, -0.0001], ["Mn", "8j", 0.2493, 0.1247, 0.2493], ["Mn", "8j", 0.2498, 0.1251, 0.7501], ["Cr", "2b", 0, 0.5, 0], ["Cr", "4h", 0, 0.2506, 0.5], ["O", "4i", 0.1316, 0, 0.235], ["O", "4i", 0.1471, 0, 0.7648], ["O", "4i", 0.3519, 0, 0.2347], ["O", "4i", 0.3665, 0, 0.7645], ["O", "8j", 0.1316, 0.1104, 0.0142], ["O", "8j", 0.1331, 0.1402, 0.5155], ["O", "8j", 0.1338, 0.2506, 0.7361], ["O", "8j", 0.134, 0.3605, 0.5161], ["O", "8j", 0.1339, 0.39, 0.0154], ["O", "8j", 0.1473, 0.2501, 0.2649]], "relaxed_in": "r²SCAN+U (U = 1.7 eV on Mn and 1 eV on Cr)", "starting_structure": "a calculated one from the Materials Project"}, "values": {"sites": {"Mn1": {"Vzz_1e21_V_per_m2": -2.65, "asymmetry": 0.0, "Vzz_axis": "at 50° to its shortest bond (to O)", "isotope": "55Mn", "quadrupole_coupling_size_MHz": 21.1, "highest_NQR_line_MHz": 6.34}, "Mn2": {"Vzz_1e21_V_per_m2": -2.36, "asymmetry": 0.22, "Vzz_axis": "at 49° to its shortest bond (to O)", "isotope": "55Mn", "quadrupole_coupling_size_MHz": 18.8, "highest_NQR_line_MHz": 5.6}, "Mn3": {"Vzz_1e21_V_per_m2": -2.57, "asymmetry": 0.11, "Vzz_axis": "at 49° to its shortest bond (to O)", "isotope": "55Mn", "quadrupole_coupling_size_MHz": 20.5, "highest_NQR_line_MHz": 6.14}, "Mn4": {"Vzz_1e21_V_per_m2": -2.56, "asymmetry": 0.12, "Vzz_axis": "at 49° to its shortest bond (to O)", "isotope": "55Mn", "quadrupole_coupling_size_MHz": 20.4, "highest_NQR_line_MHz": 6.1}, "Mn5": {"Vzz_1e21_V_per_m2": -2.37, "asymmetry": 0.21, "Vzz_axis": "at 49° to its shortest bond (to O)", "isotope": "55Mn", "quadrupole_coupling_size_MHz": 18.9, "highest_NQR_line_MHz": 5.63}, "Cr1": {"Vzz_1e21_V_per_m2": 6.76, "asymmetry": 0.1, "isotope": "53Cr", "quadrupole_coupling_size_MHz": 24.5, "highest_NQR_line_MHz": 12.3}, "Cr2": {"Vzz_1e21_V_per_m2": 6.79, "asymmetry": 0.04, "isotope": "53Cr", "quadrupole_coupling_size_MHz": 24.6, "highest_NQR_line_MHz": 12.3}, "O1": {"Vzz_1e21_V_per_m2": -3.83, "asymmetry": 0.01, "isotope": "17O", "quadrupole_coupling_size_MHz": 2.37, "highest_NQR_line_MHz": 0.711}, "O2": {"Vzz_1e21_V_per_m2": -3.76, "asymmetry": 0.02, "isotope": "17O", "quadrupole_coupling_size_MHz": 2.32, "highest_NQR_line_MHz": 0.697}, "O3": {"Vzz_1e21_V_per_m2": -3.69, "asymmetry": 0.01, "isotope": "17O", "quadrupole_coupling_size_MHz": 2.29, "highest_NQR_line_MHz": 0.686}, "O4": {"Vzz_1e21_V_per_m2": -3.98, "asymmetry": 0.22, "isotope": "17O", "quadrupole_coupling_size_MHz": 2.46, "highest_NQR_line_MHz": 0.731}, "O5": {"Vzz_1e21_V_per_m2": -3.84, "asymmetry": 0.02, "isotope": "17O", "quadrupole_coupling_size_MHz": 2.38, "highest_NQR_line_MHz": 0.713}, "O6": {"Vzz_1e21_V_per_m2": -4.0, "asymmetry": 0.23, "isotope": "17O", "quadrupole_coupling_size_MHz": 2.48, "highest_NQR_line_MHz": 0.735}, "O7": {"Vzz_1e21_V_per_m2": -4.01, "asymmetry": 0.26, "isotope": "17O", "quadrupole_coupling_size_MHz": 2.48, "highest_NQR_line_MHz": 0.735}, "O8": {"Vzz_1e21_V_per_m2": -3.98, "asymmetry": 0.26, "isotope": "17O", "quadrupole_coupling_size_MHz": 2.46, "highest_NQR_line_MHz": 0.729}, "O9": {"Vzz_1e21_V_per_m2": -4.01, "asymmetry": 0.26, "isotope": "17O", "quadrupole_coupling_size_MHz": 2.48, "highest_NQR_line_MHz": 0.735}, "O10": {"Vzz_1e21_V_per_m2": -3.75, "asymmetry": 0.02, "isotope": "17O", "quadrupole_coupling_size_MHz": 2.32, "highest_NQR_line_MHz": 0.696}}}, "ground_state": {"method": "r²SCAN+U", "program": "dft", "energy_above_hull_meV_per_atom": 106, "magnetic_order": "ferromagnetic"}, "notes_on_the_results": {"notes": ["By Löwdin's projections, Mn1's d orbitals hold 4.97 electrons, and dxy + dx²−y² − (dxz + dyz)/2 − dz² is −0.01, with z along the axis of Vzz; Mn3's d orbitals hold 4.97 electrons, and dxy + dx²−y² − (dxz + dyz)/2 − dz² is −0.01, with z along the axis of Vzz; Mn4's d orbitals hold 4.97 electrons, and dxy + dx²−y² − (dxz + dyz)/2 − dz² is −0.01, with z along the axis of Vzz. These counts move charge from anions to cations, so they compare only between sites with like neighbours, and to about 0.03 electron. A positive imbalance makes Vzz more positive, but uneven p orbitals, which aren't counted, often outweigh it.", "The remaining notes are on the crystal's structure and ground state.", "The electrons with a U may settle in several states, and this is the lowest that a search found in this cell."]}, "run_times": {"this_property": ["r²SCAN+U single point with electric field gradients (48 atoms, 96 k-points, spin-polarised): 4.1 min on 16 vCPUs (Intel Xeon).", "r²SCAN+U single point (48 atoms, 96 k-points, spin-polarised): 92 s on 16 vCPUs (AMD EPYC).", "Together these used 91 vCPU-minutes."]}}